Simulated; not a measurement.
{"property": "core-level binding energies and their shifts (XPS)", "surface": "Si(100)-(2×1), with one Cl on each dimer atom", "species": "S (sulfur atom), adsorbed whole. It is bonded to 2 Si of the surface. Within the slab 1 Si–Si bond opened.", "structure_from": "r²SCAN+rVV10 in our DFT code relaxed it, after a search with a learned potential. It's the lowest structure found in which the adsorbate stays whole, and its reactions, which may lead lower, weren't searched for. In that functional it lies at -4.21 eV from the clean slab and the free adsorbate.", "series": ["Core levels after adsorption of single atoms on Si(100)-(2×1), with one Cl on each dimer atom, changing the element", "Core levels after adsorption of S on Si(100), changing how the surface is ended"], "slab": "The slab was cut from the bulk crystal, with 7 atomic layers and an H-capped back. The lowest 2 layers and their H are held. Here its cell has 56 Si, 16 H, 8 Cl and S in all, on 1.18 nm², which makes 0.85 of the added species per nm².", "definition": "A binding energy is the energy that takes one electron out of that atom's core shell, with the other electrons relaxed and the nuclei held, as in the main line of an X-ray photoelectron spectrum (XPS). It counts from the clean face's vacuum level, with the substrate's own lines held where they are on the clean face, as spectra are aligned in practice. A measured spectrum counts from the sample's Fermi level, and so lies several eV lower, so it's the distances between the lines here, the substrate's included, that compare with one. A shift is this line less the other, so that a positive one is a higher binding energy. Its initial-state part is the change in the depth of the shell's Kohn–Sham level without a hole, and its final-state part is the rest, which is negative where the hole is better screened. Satellites, multiplets and vibrations are left out.", "method": "Plane-wave PAW DFT in VASP 6.6.1, in r²SCAN, HSE06 and PBEsol, all on that one structure, with a cutoff of 450 eV, real-space projectors, Gaussian smearing of 0.05 eV, a shifted 2×2 mesh, and the Coulomb kernel cut off across the vacuum. The PAW files are Si_GW, H, Cl_GW and S_GW. Each energy is the difference of two self-consistent total energies, with and without the hole (ΔSCF). The hole is spherical and has no spin, and the rest of the core is frozen. The runs have no spin. The electron leaves the slab. Our own classical correction turns the thin slab, with a hole in every cell, into a thick solid with one hole. It treats the hole as a charge in a layered dielectric (after Komsa and Pasquarello, Phys. Rev. Lett. 110, 095505, 2013), whose permittivity is the slab's own answer to a field in r²SCAN. With a hole the bands' fillings are held, with few or no empty bands, so VASP's warnings of too few bands and of their order are expected. The energy is minimised until a step gains under 3 meV, or for at most 16 steps (twice, if those still gain over 30), in PBEsol from the ground state's orbitals, and then in each other functional from the last one's. That aims at the state which grows out of the ground state, though where the hole pulls an empty level down, electrons can drift into it. HSE06 took one point of that mesh, plus r²SCAN's change from there to the whole mesh. Charges are Bader's, from critic2, and count the hole's own. They're only a rough guide to a shift, since a hole makes its atom's basin swell, and the border between two atoms of one element moves easily. So a species' gain of Bader electrons overstates what the hole draws from the slab, most of all where its atom is bonded to the surface. A bond here is a distance within about 0.4 Å of the sum of two covalent radii.", "scale": "The calculation gives only differences, so each functional is made to match one measured line of each element, which no shift depends on: S 2p3/2 at 170.2 eV in H2S gas (as given by Jolly, 1980); Si 2p3/2 at 107.1 eV in SiH4 gas (our estimate from the 107.3 eV that Ozaki et al., 2016 give for Si 2p, which we take for the doublet's centre).", "known_errors": "Our lab check was on bare and ended faces of Si, Ge, diamond and SiC, small organic molecules on Si and Ge, and bare III–V faces. r²SCAN missed 31 measured shifts between two lines of one element in one sample by 0.12 eV on average, or 25% of their mean size (HSE06 by 0.12 eV and PBEsol by 0.14 eV), and by 0.6 at most, and had the right sign in 24 of the 25 of 0.2 eV or more. It missed 6 distances between lines of unlike elements by 0.17 eV on average, or 0.06% (HSE06 by 0.16 eV and PBEsol by 0.24 eV), and by 0.3 at most. In a change of those from one species or surface to another it missed by 0.23 eV, or 25% of the changes' mean size. That met our own marks. It had no case like this one, with such a species on this sort of substrate, so these values' errors may be larger. On the molecules by which we chose the PAW files, r²SCAN's shifts differed on average from those of all-electron PySCF, whose whole core relaxes, by 0.29 eV for S (6%; 6 molecules; 0.05 eV in the final-state part alone) and 0.18 eV for Si (7%; 6 molecules; 0.11 eV in the final-state part alone). In tests on a few insulators and semiconductors, a line moved by 0.03 eV on average and 0.16 at most with the holes twice as far apart, at the same coverage (21 holes, in PBEsol); by 0.03 eV on average and 0.10 at most with a thicker slab (9 holes, in PBEsol); by 0.01 eV on average and 0.08 at most with a finer k-mesh (15 holes, in PBEsol); by 0.03 eV on average and 0.13 at most with a cutoff of 600 eV and exact projectors (9 holes, in r²SCAN). No shift of a surface species from a free molecule was checked against measurements, and such a one also has the error of the face's vacuum level. The lines are for this coverage, and include the field of the species in the other cells. In three PBEsol tests outside metals, a quarter of the coverage moved a line by 0.14 to 0.37 eV, or 14 to 27% of the species' change to the vacuum level. A line also depends on its structure: bonds 0.02 Å shorter moved one molecule's Hf 4f by 0.22 eV.", "substrate": {"about": "Its own lines are of a hole on one atom near the clean slab's middle, which is only 6 Å under its outermost atoms, moved by their initial-state shifts to the mean of that element's atoms there.", "binding_energy_eV": {"Si 2p3/2": {"r²SCAN": 104.93, "HSE06": 105.07, "PBEsol": 105.01}}, "standard_deviation_of_those_atoms'_levels_in_r²SCAN_eV": {"Si": 0.14}, "electronic_permittivity_in_the_slab's_middle_in_r²SCAN": 11.3, "change_of_the_vacuum_level_from_the_clean_face's_in_r²SCAN_eV": -0.01}, "lines": [{"line": "S 2p3/2", "atom": "S1", "which_is": "S, bonded to 2 Si of the surface", "atoms_like_it_with_itself": 1, "bond_lengths_ang": {"surface Si": [2.13, 2.13]}, "height_over_the_clean_face's_outermost_heavy_atom_ang": -0.6, "binding_energy_eV": {"r²SCAN": 167.45, "HSE06": 167.49, "PBEsol": 167.43}, "shifts": [{"from": "free H2S's S bonded to 2 H", "eV": {"r²SCAN": -2.75, "HSE06": -2.71, "PBEsol": -2.77}, "initial-state_part_in_r²SCAN_eV": 0.71, "final-state_part_in_r²SCAN_eV": -3.46}], "in_r²SCAN": {"bader_charge_without_and_with_the_hole_e": [-1.27, -0.78], "species'_gain_of_bader_electrons_with_the_hole": 0.51, "correction_for_the_hole's_images_already_included_eV": 2.5}}, {"line": "Si 2p3/2", "atom": "Si2", "which_is": "surface Si bonded to Cl and 2 Si, and to S of the species", "atoms_like_it_with_itself": 2, "bond_lengths_ang": {"Cl": [2.04], "Si": [2.34, 2.34], "species S": [2.13]}, "height_over_the_clean_face's_outermost_heavy_atom_ang": -1.9, "binding_energy_eV": {"r²SCAN": 106.23, "HSE06": 106.37, "PBEsol": 106.18}, "shifts": [{"from": "the substrate's own line", "eV": {"r²SCAN": 1.31, "HSE06": 1.3, "PBEsol": 1.17}, "initial-state_part_in_r²SCAN_eV": 0.91, "final-state_part_in_r²SCAN_eV": 0.4}], "in_r²SCAN": {"bader_charge_without_and_with_the_hole_e": [1.36, 0.12], "correction_for_the_hole's_images_already_included_eV": 2.45}}], "agreement_of_the_functionals": {"shifts_whose_sign_they_agree_on": 2, "shifts_whose_sign_they_disagree_on": 0, "their_mean_span": "0.10 eV, or 5% of the shifts' mean size"}, "clean_face's_top_atoms'_binding_energies_in_r²SCAN_eV": ["Si bonded to Cl and 3 Si, 1.9 Å deep: 105.80", "Si bonded to 4 Si, 3.2 Å deep: 104.85"], "structure": {"about": "In Å, with z along the outward normal. The atoms with lines are numbered, and the rest of the species and the slab's nearest atoms follow.", "cell_ang": [[10.872, 0.0, 0.0], [0.0, 10.872, 0.0], [0.0, 0.0, 21.0]], "atoms": ["S1 0.00 0.00 0.00", "Si2 -1.18 1.18 -1.32", "Cl -2.27 2.28 0.02", "Si 1.19 -1.18 -1.32", "Si -2.68 -0.07 -2.61", "Si 0.07 2.68 -2.61", "Cl 2.29 -2.25 0.02"]}, "run_times": ["the ground state of a slab in VASP, in PBEsol and then r²SCAN, with its answer to a field (81 atoms): 351 s on 16 vCPUs (Intel Xeon).", "the ground state of a slab in VASP, in PBEsol and then r²SCAN and then HSE06 (81 atoms): 577 s on 16 vCPUs (AMD EPYC).", "a core hole of a slab in VASP, in PBEsol and then r²SCAN, 2 runs (81 atoms): 260 to 297 s each on 16 vCPUs (AMD EPYC).", "a core hole of a slab in VASP, in PBEsol and then r²SCAN and then HSE06, 2 runs (81 atoms): 383 to 439 s each on 16 vCPUs (AMD EPYC)."]}